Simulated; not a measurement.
{"formula": "Nd2Te4O11", "space_group": "C2/c", "property": "electric field gradients and quadrupole couplings", "method": {"name": "r²SCAN", "program": "our DFT code", "known_error": "In our tests on 74 crystals, 83 quadrupole couplings of various elements lay typically 10% from the measured ones, and within 25% four times in five, though small ones can be far off."}, "notes": ["The gradients are for atoms at rest. Vzz is the tensor's principal value of largest size. A coupling is the size of eQVzz/h, for the isotope's tabulated quadrupole moment Q (Stone, IAEA, INDC(NDS)-0833, 2021). A site's number counts its element's sites in the structure's order.", "Spin–orbit coupling is left out, which can move the gradients at and beside Te. In our tests it moved some heavy elements' by next to nothing, and Bi's in Bi₂Se₃ by over half.", "Any hyperfine field from the 4f moments of Nd is left out.", "The remaining notes are on the crystal's structure and ground state.", "Nd is calculated as trivalent, with its 4f electrons held in the core, so their moment and levels are left out. Its PAW file is pslibrary's, regenerated with an added f projector that was set by agreement with VASP.", "The gap in r²SCAN is usually too narrow, but the 4f levels that are left out, above all Pr's and Tb's, can really lie inside a wide gap, and make the real one narrower still.", "The ground state's values with spin–orbit coupling are our DFT code's without it, plus the changes that VASP finds in r²SCAN, since our DFT code can't add it with our PAW files that hold 4f electrons in the core."], "caution": "Some of these results are doubtful; see the notes after them.", "structure": {"cell": {"a": 12.683, "b": 5.252, "c": 16.409, "beta": 105.47}, "sites": [["Nd", "8f", 0.1178, 0.2455, 0.0373], ["Te", "8f", 0.1189, 0.225, 0.7006], ["Te", "8f", 0.1314, 0.2202, 0.3731], ["O", "4e", 0, 0.6519, 0.25], ["O", "8f", 0.0251, 0.0929, 0.5998], ["O", "8f", 0.0728, 0.3789, 0.4535], ["O", "8f", 0.1458, 0.4489, 0.1708], ["O", "8f", 0.2075, 0.0399, 0.943], ["O", "8f", 0.252, 0.4322, 0.3729]], "relaxed_in": "r²SCAN", "starting_structure": "a measured one from the Crystallography Open Database"}, "values": {"sites": {"Nd": {"Vzz_1e21_V_per_m2": null}, "Te1": {"Vzz_1e21_V_per_m2": -50.5, "asymmetry": 0.54}, "Te2": {"Vzz_1e21_V_per_m2": -45.7, "asymmetry": 0.08}, "O1": {"Vzz_1e21_V_per_m2": 11.4, "asymmetry": 0.33, "Vzz_axis": "at 19° to its shortest bond (to Te)", "isotope": "17O", "quadrupole_coupling_size_MHz": 7.06, "highest_NQR_line_MHz": 2.07}, "O2": {"Vzz_1e21_V_per_m2": 11.0, "asymmetry": 0.1, "Vzz_axis": "towards a neighbouring Te", "isotope": "17O", "quadrupole_coupling_size_MHz": 6.81, "highest_NQR_line_MHz": 2.04}, "O3": {"Vzz_1e21_V_per_m2": 11.7, "asymmetry": 0.19, "Vzz_axis": "towards a neighbouring Te", "isotope": "17O", "quadrupole_coupling_size_MHz": 7.25, "highest_NQR_line_MHz": 2.16}, "O4": {"Vzz_1e21_V_per_m2": 11.9, "asymmetry": 0.09, "Vzz_axis": "towards a neighbouring Te", "isotope": "17O", "quadrupole_coupling_size_MHz": 7.37, "highest_NQR_line_MHz": 2.21}, "O5": {"Vzz_1e21_V_per_m2": 11.1, "asymmetry": 0.19, "Vzz_axis": "towards a neighbouring Te", "isotope": "17O", "quadrupole_coupling_size_MHz": 6.89, "highest_NQR_line_MHz": 2.05}, "O6": {"Vzz_1e21_V_per_m2": 10.4, "asymmetry": 0.56, "Vzz_axis": "towards a neighbouring Te", "isotope": "17O", "quadrupole_coupling_size_MHz": 6.44, "highest_NQR_line_MHz": 1.83}}}, "ground_state": {"method": "r²SCAN", "program": "our DFT code", "energy_above_hull_meV_per_atom": 0, "magnetic_order_without_4f_moments": "none"}, "notes_on_the_results": {"notes": ["In 10²¹ V/m², Vzz comes out as −5.99 (asymmetry 0.82) at Nd. That isn't given as a value, since the 4f electrons are frozen as a round shell, which leaves out their own gradient.", "By Löwdin's projections, O1's p orbital along the axis of Vzz holds 1.46 electrons, and the two across it 1.81 each on average; O3's p orbital along the axis of Vzz holds 1.46 electrons, and the two across it 1.78 each on average; O4's p orbital along the axis of Vzz holds 1.46 electrons, and the two across it 1.79 each on average. These counts move charge from anions to cations, so they compare only between sites with like neighbours, and to about 0.03 electron. In our tests such counts followed large changes of a gradient, but not always those of about 10%.", "Where the asymmetry is near 1, Vzz's sign and axis say little."]}, "run_times": {"this_property": ["Our DFT code, r²SCAN single point with electric field gradients (34 atoms, 98 k-points): 25 s on 16 vCPUs (AMD EPYC).", "Our DFT code, r²SCAN single point (34 atoms, 98 k-points): 28 s on 16 vCPUs (AMD EPYC).", "Together these used 14 vCPU-minutes."]}}